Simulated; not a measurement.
{"formula": "Ba5SrS6", "space_group": "C2/m", "property": "phonon spectrum", "method": {"name": "harmonic phonons by finite displacements in r²SCAN+rVV10", "program": "The DFT code for the forces and phonopy 4.13 for the interpolation, with our own scripts for the force constants and sums", "known_error": "In our tests of r²SCAN on insulators without moments, the highest optical frequency at Γ, without any longitudinal shift, was typically 1.3% from the measured one (91 crystals) and the entropy at 298 K 1.2% (62), with nine in ten within about 6 and 4%, but one soft polar mode was 30% too low."}, "notes": ["The force constants are from frozen waves at 6 distinct wavevectors, on a superlattice that is at least 15 Å across.", "The LO–TO splitting is from Born charges and ε∞ found by perturbation theory with r²SCAN.", "The optical frequencies at Γ are without the shift of the longitudinal modes.", "The sums over the modes are given whether or not the crystal survives to each temperature, and leave out anharmonicity and thermal expansion.", "An instability between the calculated wavevectors could be missed, as could a weak one to a uniform strain.", "The Debye temperature is that of a Debye spectrum with the same mean frequency, and can lie far from the usual one, which rests on the sound waves.", "The dispersion's lines are in the reciprocal axes of the conventional cell, and run from Γ up to the wave that doubles the primitive cell. A point with * is interpolated, which is least sure for the lowest branches, and can make a real mode imaginary. At ζ = 0 the longitudinal modes have their shift for that direction.", "Wavevectors q are in the reciprocal axes of the conventional cell. After ≡ comes the shortest equivalent one.", "The remaining notes are on the crystal's structure and ground state.", "The gap in r²SCAN+rVV10 is typically 20 to 30% too narrow, by our tests."], "structure": {"cell": {"a": 7.757, "b": 13.432, "c": 7.753, "beta": 109.51}, "sites": [["Ba", "2a", 0, 0, 0], ["Ba", "4g", 0, 0.3328, 0], ["Ba", "4h", 0, 0.1666, 0.5], ["Sr", "2d", 0, 0.5, 0.5], ["S", "4i", 0.2572, 0, 0.7452], ["S", "8j", 0.2439, 0.3378, 0.7451]], "relaxed_in": "r²SCAN+rVV10", "starting_structure": "a calculated one from the Alexandria database"}, "values": {"has_imaginary_modes": false, "highest_frequency_cm-1": 265, "optical_frequencies_at_gamma_cm-1": [77, 78, 79, 80, 83, 86, 88, 90, 95, 98, 111, 112, 121, 121, 143, 151, 152, 153, 154, 159, 180, 181, 181, 181, 182, 183, 184, 188, 199, 209, 210, 210, 235], "highest_longitudinal_frequency_at_gamma_cm-1": 265, "frequencies_at_zone_boundary_cm-1": {"q = (1, 0, 0) ≡ (0, 1, 0)": [51, 52, 63, 65, 66, 69, 79, 80, 82, 86, 87, 92, 96, 105, 108, 112, 122, 143, 152, 156, 158, 160, 164, 175, 177, 180, 180, 181, 184, 185, 192, 204, 209, 232, 244, 250], "q = (1/2, 1/2, 0)": [52, 56, 62, 66, 72, 76, 79, 82, 84, 86, 89, 93, 100, 106, 111, 114, 122, 122, 150, 157, 161, 163, 166, 175, 177, 180, 182, 184, 184, 185, 202, 212, 214, 215, 239, 247], "q = (0, 0, 1/2)": [56, 57, 60, 60, 78, 80, 82, 86, 88, 89, 89, 91, 94, 104, 111, 112, 121, 122, 150, 155, 160, 160, 174, 176, 177, 182, 183, 183, 184, 188, 200, 209, 209, 210, 252, 254], "q = (1/2, 1/2, 1/2)": [56, 60, 63, 65, 66, 69, 70, 75, 78, 81, 83, 84, 106, 108, 112, 113, 122, 143, 153, 156, 156, 160, 164, 176, 176, 177, 179, 180, 182, 183, 192, 211, 220, 228, 238, 239], "q = (1, 0, 1/2) ≡ (0, 1, 1/2)": [61, 61, 64, 67, 68, 72, 72, 73, 79, 80, 85, 93, 110, 112, 112, 117, 118, 122, 152, 157, 160, 161, 165, 176, 177, 178, 179, 181, 184, 185, 207, 214, 223, 224, 228, 231]}, "dispersion_cm-1": {"(ζ, 0, 0)": {"ζ = 0": [0, 0, 0, 77, 78, 79, 80, 83, 86, 88, 90, 95, 98, 111, 112, 121, 121, 143, 152, 153, 154, 159, 174, 181, 181, 181, 181, 183, 184, 188, 199, 209, 210, 210, 236, 264], "ζ = 1/2*": [58, 58, 62, 63, 72, 72, 76, 81, 83, 88, 90, 91, 97, 111, 113, 115, 120, 122, 151, 154, 161, 162, 167, 175, 178, 178, 180, 184, 184, 187, 202, 210, 213, 224, 228, 252], "ζ = 1": [51, 52, 63, 65, 66, 69, 79, 80, 82, 86, 87, 92, 96, 105, 108, 112, 122, 143, 152, 156, 158, 160, 164, 175, 177, 180, 180, 181, 184, 185, 192, 204, 209, 232, 244, 250]}, "(0, ζ, 0)": {"ζ = 0": [0, 0, 0, 77, 78, 79, 80, 83, 86, 88, 90, 95, 98, 111, 112, 121, 121, 143, 151, 152, 154, 159, 176, 180, 181, 181, 183, 183, 184, 188, 199, 207, 210, 210, 236, 265], "ζ = 1/2*": [26, 38, 52, 71, 72, 79, 81, 81, 81, 84, 85, 94, 97, 98, 108, 123, 133, 137, 152, 154, 156, 160, 174, 177, 178, 181, 182, 184, 184, 187, 190, 193, 218, 230, 231, 260], "ζ = 1": [51, 52, 63, 65, 66, 69, 79, 80, 82, 86, 87, 92, 96, 105, 108, 112, 122, 143, 152, 156, 158, 160, 164, 175, 177, 180, 180, 181, 184, 185, 192, 204, 209, 232, 244, 250]}, "(0, 0, ζ)": {"ζ = 0": [0, 0, 0, 77, 78, 79, 80, 83, 86, 88, 90, 95, 98, 111, 112, 121, 121, 143, 152, 153, 154, 159, 174, 181, 181, 181, 182, 183, 183, 188, 199, 209, 210, 210, 236, 264], "ζ = 1/4*": [32, 32, 47, 73, 74, 79, 79, 82, 85, 89, 92, 95, 96, 111, 112, 120, 121, 128, 151, 153, 157, 159, 174, 178, 179, 181, 182, 184, 186, 186, 200, 209, 209, 210, 242, 261], "ζ = 1/2": [56, 57, 60, 60, 78, 80, 82, 86, 88, 89, 89, 91, 94, 104, 111, 112, 121, 122, 150, 155, 160, 160, 174, 176, 177, 182, 183, 183, 184, 188, 200, 209, 209, 210, 252, 254]}}, "density_of_states": {"bin_width_cm-1": 20, "percent_of_modes": [0, 1, 4, 16, 13, 9, 6, 9, 14, 14, 6, 5, 3, 0]}, "mean_frequency_cm-1": 137, "mean_frequency_by_element_cm-1": {"Ba": 91, "Sr": 109, "S": 181}, "debye_temperature_of_the_mean_frequency_K": 263, "widest_gap_cm-1": 7, "branch_groups": [{"branches": 18, "range_cm-1": [0, 143], "kinetic_energy_percent": {"Ba": 78, "Sr": 15}}, {"branches": 18, "range_cm-1": [150, 265], "kinetic_energy_percent": {"S": 93}}], "zero_point_energy_meV_per_atom": 25.5, "vibrational_free_energy_meV_per_atom": {"50 K": 25, "100 K": 20, "200 K": -3, "298 K": -38, "600 K": -187, "1000 K": -445}, "vibrational_entropy_J_per_K_mol_atoms": {"50 K": 5.0, "100 K": 14.5, "200 K": 28.9, "298 K": 38.2, "600 K": 55.3, "1000 K": 67.9}, "isochoric_heat_capacity_J_per_K_mol_atoms": {"50 K": 9.4, "100 K": 17.9, "200 K": 22.8, "298 K": 23.9, "600 K": 24.7, "1000 K": 24.8}, "isochoric_specific_heat_at_298_K_J_per_g_K": 0.297, "mean_on_site_force_constant_N_per_m": {"Ba": 76, "Sr": 67, "S": 65}, "rms_displacement_along_one_axis_at_298_K_Å": {"Ba": 0.099, "Sr": 0.101, "S": 0.104}, "rms_displacement_along_one_axis_at_0_K_Å": {"Ba": 0.039, "Sr": 0.044, "S": 0.056}, "rms_displacement_by_axis_at_298_K_Å": {"Ba": {"a": 0.099, "b": 0.099, "c": 0.099}, "Sr": {"a": 0.101, "b": 0.101, "c": 0.101}, "S": {"a": 0.104, "b": 0.104, "c": 0.105}}}, "ground_state": {"method": "r²SCAN+rVV10", "program": "dft", "energy_above_hull_meV_per_atom": 10, "magnetic_order": "none"}, "notes_on_the_results": {"notes": ["The zone's boundary is listed only where a wave doubles the cell. The softest mode there has 86% of its kinetic energy on Ba and 14% on S. Ba moves furthest."]}, "run_times": {"this_property": ["r²SCAN+rVV10 single point (12 atoms, 48 k-points): 20 s on 4 vCPUs (AMD EPYC).", "r²SCAN+rVV10 single point, 98 runs: from 7 s (12 atoms, 48 k-points) to 22 s (24 atoms, 24 k-points) on 16 vCPUs, summing to 22 min.", "r²SCAN DFPT permittivity and Born charges with their ground state (12 atoms, 36 k-points, further k-points of its own for the field's response): 22 s on 16 vCPUs (AMD EPYC).", "phonopy, phonon spectrum and thermal properties from given force constants (12 atoms): 3 s on 4 vCPUs (AMD EPYC).", "phonopy, phonon density of states from given force constants (12 atoms): 2 s on 4 vCPUs (AMD EPYC).", "phonopy, phonon dispersion from given force constants (12 atoms): 1 s on 4 vCPUs (AMD EPYC).", "Together these used 6.0 vCPU-hours."]}}